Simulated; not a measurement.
{"formula": "K3Tl3CaBr8", "space_group": "R-3m", "property": "band gap", "method": {"name": "HSE06, without phonons or spin–orbit coupling, but for the values that name the coupling", "program": "dft", "known_error": "In our tests on ten halides of Tl or Pb, HSE06 without spin–orbit coupling missed the measured gap by 0.3 eV on average, either way."}, "notes": ["The change that spin–orbit coupling makes to the gap is from HSE06 made self-consistent with it.", "In our tests on five halides of Tl or Pb, HSE06's gap with the coupling was 0.4 to 1.0 eV narrower than the measured one.", "Coordinates of k are in the reciprocal axes of the conventional cell."], "values": {"band_gap_eV": 4.36, "gap_type": "direct", "valence_top_at": "zone-boundary point k = (0, 0, 1.5)", "conduction_bottom_at": "zone-boundary point k = (0, 0, 1.5)", "least_direct_gap_eV": 4.36, "band_gap_with_spin_orbit_eV": 4.11, "least_direct_gap_with_spin_orbit_eV": 4.11}, "structure": {"cell": {"a": 9.211, "c": 22.836}, "sites": [["K", "9d", 0.5, 0, 0.5], ["Tl", "9e", 0.5, 0, 0], ["Ca", "3b", 0, 0, 0.5], ["Br", "6c", 0, 0, 0.2474], ["Br", "18h", 0.1496, 0.8504, 0.573]], "relaxed_in": "r²SCAN+rVV10", "starting_structure": "a calculated one from the Alexandria database"}, "ground_state": {"method": "r²SCAN+rVV10", "program": "dft", "energy_above_hull_meV_per_atom": 30, "band_gap_eV": 3.88, "band_gap_with_spin_orbit_eV": 3.61, "magnetic_order": "none"}, "run_times": {"this_property": ["HSE06 single point with band energies (15 atoms, 2×2×2 k-mesh, bands at 1 k-point): 7 s on 16 vCPUs (AMD EPYC).", "HSE06 single point (15 atoms, 2×2×2 k-mesh): 11 s on 16 vCPUs (Intel Xeon).", "HSE06+SOC single point (15 atoms, 2×2×2 k-mesh): 57 s on 16 vCPUs (Intel Xeon).", "Together these used 20 vCPU-minutes."]}}